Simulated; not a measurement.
{"formula": "Rb2KCoF6", "space_group": "C2/m", "property": "dielectric response", "method": {"name": "r²SCAN+U (U = 2.3 eV on Co) finite displacements for the vibrations and the Born charges, by forces and Berry phases, and HSE06 perturbation theory for the electronic permittivity, at 0 K, in its magnetic order", "program": "our DFT code", "known_error": "In our tests of this method on magnetic insulators in which HSE06 gave a value, most of them with a U, the electronic permittivity was typically 5% from the measured one (12 crystals, whose mean errors reached 10%), and the static one typically 7% (15, many measured at room temperature, whose mean errors reached 21%)."}, "notes": ["Perturbation theory here doesn't take r²SCAN with spin, so the electronic permittivity is HSE06's, on the same structure.", "The indices and the reflectance, at normal incidence, hold well below the gap and above the vibrations, and the polarisability is by Clausius and Mossotti's relation. A single permittivity is a mean over directions, and the single index and the reflectance follow from the mean electronic permittivity. The principal indices are listed lowest first, and the birefringence is their spread.", "Tensors have x along a and y in the plane of a and b, and a Born tensor is that of the atom at its site's listed position, with a row for each direction of the field. An element's sites are numbered in the structure's order.", "The listed frequencies are harmonic, at Γ and transverse, with each degenerate set given once, and a negative one is imaginary. Stability away from Γ wasn't calculated.", "The remaining notes are on the crystal's structure and ground state.", "In our tests on five chlorides and bromides, the gap in r²SCAN with a U was up to 1.5 eV too narrow. We have tested no fluoride, whose gap may be several eV too narrow.", "r²SCAN+U can choose the wrong magnetic order, or give one to a crystal that really has none.", "With a U, an order of the d orbitals can distort a crystal far more than it really does."], "caution": "Some of these results are doubtful; see the notes after them.", "structure": {"cell": {"a": 10.757, "b": 6.196, "c": 6.255, "beta": 124.67}, "sites": [["Rb", "4i", 0.2477, 0, 0.7454], ["K", "2a", 0, 0, 0], ["Co", "2d", 0, 0.5, 0.5], ["F", "4i", 0.2831, 0, 0.2382], ["F", "8j", 0.0243, 0.2792, 0.3137]], "relaxed_in": "r²SCAN+U (U = 2.3 eV on Co)", "starting_structure": "a calculated one from the Materials Project"}, "values": {"static_permittivity": 7.5, "electronic_permittivity": 2.14, "ionic_permittivity": 5.36, "refractive_index": 1.46, "principal_refractive_indices": [1.456, 1.465, 1.465], "birefringence": 0.009, "reflectance_below_the_gap": 0.035, "electronic_polarisability_Å3_per_formula_unit": 11.3, "static_permittivity_tensor": [[7.61, 0, -0.05], [0, 8.29, 0], [-0.05, 0, 6.58]], "electronic_permittivity_tensor": [[2.14, 0, -0.01], [0, 2.15, 0], [-0.01, 0, 2.13]], "born_charges_e": [{"site": "Rb", "mean": 1.22, "tensor": [[1.21, 0, 0], [0, 1.23, 0], [-0.03, 0, 1.22]]}, {"site": "K", "mean": 1.29, "tensor": [[1.29, 0, -0.05], [0, 1.27, 0], [0.02, 0, 1.32]]}, {"site": "Co", "mean": 2.95, "tensor": [[2.95, 0, -0.11], [0, 2.99, 0], [-0.11, 0, 2.91]]}, {"site": "F1", "mean": -1.11, "tensor": [[-1.24, 0, -0.41], [0, -0.86, 0], [-0.41, 0, -1.22]]}, {"site": "F2", "mean": -1.12, "tensor": [[-1.04, 0.3, 0.25], [0.31, -1.25, -0.32], [0.24, -0.31, -1.06]]}], "infrared_active_frequencies_cm-1": [76, 80, 88, 143, 153, 156, 179, 181, 184, 275, 277, 283, 456, 474, 490], "permittivity_that_each_adds": [1.46, 1.22, 0.9, 0.05, 0.15, 0.09, 0.23, 0.29, 0.26, 0.04, 0.06, 0.05, 0.19, 0.19, 0.18], "other_optical_frequencies_cm-1": [-11, 32, 65, 71, 72, 81, 205, 226, 235, 251, 391, 530], "highest_polar_longitudinal_frequency_cm-1": 554}, "ground_state": {"method": "r²SCAN+U", "program": "our DFT code", "energy_above_hull_meV_per_atom": 0, "magnetic_order": "antiferromagnetic"}, "repeats": [{"of": "the dielectric response", "report": ["The electronic permittivity wasn't repeated. ", "VASP calculated the Born charges from Berry phases, and the vibrations at Γ from displacements, in r²SCAN+U, for the crystal as our DFT code relaxed it, in its magnetic order.", "Born charges in e, as means over directions: Rb +1.22, K +1.29, Co +2.94, F1 −1.11 (principal values −1.63, −0.86 and −0.83), F2 −1.11 (principal values −1.69, −0.84 and −0.81).", "Optical vibrations at Γ, without the longitudinal shift, run from 36i to 531 cm⁻¹, and number 27. The lowest one's kinetic energy is 100% F, and the highest one's 100% F.", "A vibration at Γ is imaginary, at 36i cm⁻¹, so in r²SCAN+U the crystal would distort, unless zero-point motion or heat holds it. The ions' response is given only at a minimum.", "VASP gives no static permittivity."]}], "notes_on_the_results": {"notes": ["Of the 5.36 that the ions add to the mean permittivity, 1.46 comes from the vibration at 76 cm⁻¹ (kinetic energy 54% Rb, 31% F and 10% Co), 1.22 from that at 80 cm⁻¹ (55% Rb, 29% F and 11% Co) and 0.90 from that at 88 cm⁻¹ (55% Rb, 26% F and 12% Co).", "The lowest optical vibration's kinetic energy is 98% F, and the highest one's 100% F.", "The lowest frequency is too near zero to tell whether the crystal would distort, since for such a vibration a real one under 29 cm⁻¹ can't be told from an imaginary one.", "By site, the lowest vibration's kinetic energy is 55% F2 and 44% F1.", "The structure's symmetry forbids piezoelectricity.", "For comparison, the crystal was relaxed again and calculated wholly in PBEsol, with a U of 3.32 eV on Co. Its volume there is 0.2% smaller. Its gap on the k-mesh is then 2.04 eV. That gives a mean electronic permittivity of 2.35 and a static one of 8.58, with the lowest vibration at 12 cm⁻¹. That relaxation, and any run in PBEsol with phonons or Berry phases, count in this record's times, but not in its values.", "The remaining notes are on the crystal's structure and ground state.", "The crystal's relaxation began in space group Fm-3m with 10 atoms in the primitive cell, and didn't keep that symmetry.", "Against the structure on which the magnetic orders were first compared, the lowest one's relaxation strains the crystal by up to 1.1% and shifts atoms by up to 0.28 Å."]}, "run_times": {"this_property": ["Our DFT code, r²SCAN+U finite-difference Γ-point phonons with their ground state (20 atoms, 64 k-points, spin-polarised): 30 min on 16 vCPUs (AMD EPYC).", "Our DFT code, r²SCAN+U single point with Berry-phase polarisation, 19 runs (20 atoms, 75 k-points, spin-polarised): 11 to 75 s each on 16 vCPUs, summing to 8.6 min.", "Our DFT code, HSE06 single point (20 atoms, 15 k-points, spin-polarised): 2.1 min on 16 vCPUs (AMD EPYC).", "Our DFT code, HSE06 DFPT permittivity and Born charges with their ground state (20 atoms, 15 k-points, further k-points of its own for the field's response, spin-polarised): 4.8 min on 32 vCPUs (Intel Xeon).", "Our DFT code, PBEsol+U single point, 4 runs (20 atoms, spin-polarised): from 12 s (18 k-points, light settings) to 17 s (30 k-points) on 4 vCPUs (AMD EPYC), summing to 58 s.", "Our DFT code, PBEsol+U single point (20 atoms, 108 k-points, spin-polarised): 15 s on 16 vCPUs (AMD EPYC).", "Our DFT code, PBEsol+U search for the lowest filling of the orbitals, 2 runs (20 atoms, 15 k-points, spin-polarised, light settings): 17 to 74 s each on 4 vCPUs (AMD EPYC).", "Our DFT code, PBEsol+U relaxation (20 atoms, 30 k-points, spin-polarised, 7 steps): 17 s on 16 vCPUs (AMD EPYC).", "Our DFT code, PBEsol+U single point with band energies, 2 runs (20 atoms, 108 k-points, spin-polarised): 24 s (bands at 57 k-points) and 30 s (bands at 79 k-points) on 16 vCPUs (AMD EPYC).", "Our DFT code, PBEsol+U DFPT Γ-point phonons, permittivity and Born charges with their ground state (20 atoms, 64 k-points, 64-point k-mesh for the field's response in a reduced basis, spin-polarised): 85 min on 16 vCPUs (Intel Xeon).", "Together these used 37 vCPU-hours."]}}